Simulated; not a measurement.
{"formula": "CrCo5As", "space_group": "P4/mmm", "property": "magnetic moments under pressure", "method": {"name": "r²SCAN, from cells of slightly less and more volume with the shape and atoms relaxed, at 0 K", "program": "dft", "known_error": "In our tests of r²SCAN on three strongly magnetic metals, the net moment's fall with pressure was within 12% of the measured one in two of them, but three times too small in YFe₂, and in 29 crystals whose d ln m/d ln V was 1 or more, another meta-GGA found no magnetic order in half, and typically differed by a factor of two in the rest."}, "notes": ["The remaining notes are on the crystal's structure and ground state.", "r²SCAN puts the magnetic metals Cr, Fe and Co too low in energy beside many of their compounds, so one that has been made can seem unstable, most of all where that element is among its competing phases.", "r²SCAN can give a metal moments that are too large, or that the real one lacks, and can choose the wrong order."], "structure": {"cell": {"a": 3.612, "c": 6.419}, "sites": [["Cr", "1a", 0, 0, 0], ["Co", "1c", 0.5, 0.5, 0], ["Co", "4i", 0, 0.5, 0.2636], ["As", "1d", 0.5, 0.5, 0.5]], "relaxed_in": "r²SCAN", "starting_structure": "a calculated one from the Alexandria database"}, "values": {"log_moment_slope_with_log_volume": 1.81, "hydrostatic_bulk_modulus_GPa": 154}, "ground_state": {"method": "r²SCAN", "program": "dft", "energy_above_hull_meV_per_atom": 278, "magnetic_order": "antiferromagnetic"}, "notes_on_the_results": {"notes": ["With 2% less and more volume (steps of 0.02 in ln V), and the shape and atoms relaxed, in the same magnetic order, the pressure changes by +3.21 and −2.96 GPa, which is a bulk modulus of 154 GPa. Each 1% of volume changes a by 0.31% and c by 0.37%.", "The integral of the spin density's size, which is 1.42 μB per atom, changes by −3.79% when squeezed and by +3.45% when stretched, so d ln m/d ln V is 1.81."]}, "run_times": {"this_property": ["r²SCAN relaxation in a fixed cell, 7 runs (14 atoms, 512 k-points, spin-polarised): from 19 s (1 step) to 45 s (3 steps) on 16 vCPUs (Intel Xeon), summing to 3.8 min."]}}